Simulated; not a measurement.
{"formula": "BaMnSnSe4", "space_group": "Fdd2", "property": "magnetic ground state among collinear orders", "method": {"name": "r²SCAN+rVV10", "program": "dft", "known_error": "On insulators without a U in our tests, it told rightly whether a magnet has a net moment or is an antiferromagnet in 124 of 135, missed measured ordered moments by 0.4 μB on average, and gave an order to 9 of 22 that really have none. Its competing phases and elements may have used any of our builds. Put on one zero, their energies agreed within 0.13 meV per atom in nine of ten, but about one magnetic run in fifty ended in another state."}, "notes": ["The moments are spins alone, and a site's is that within a sphere whose radius is about 0.4 of its atom's shortest bond.", "A label such as Mn1 counts that element's sites, in the structure's order.", "The values with spin–orbit coupling rest on a further run, with no atom moved and the spins started along c. All the others leave it out.", "Without a U, the gap in r²SCAN+rVV10 of a compound with moments on an open d shell can be several times too narrow."], "caution": "Some of these results are doubtful; see the notes after them.", "values": {"magnetic_order": "antiferromagnetic", "kind_of_order_is_decided_in_this_method": true, "net_moment_μB_per_formula_unit": 0.0, "site_moments_μB": {"Mn1": [4.27, -4.27], "Mn2": [4.27, -4.27]}, "with_spin_orbit": {"sizes_of_spin_moments_μB": {"Mn": 4.27}}, "without_it_on_the_same_k_points": {"sizes_of_spin_moments_μB": {"Mn": 4.27}}, "list_of_orders": [{"order": "the ground state's order (spins opposed in none of the Mn1–Mn2 pairs at 6.07 Å, all at 6.30 Å and all at 6.50 Å)", "energy_meV_per_magnetic_atom": -8.0}, {"order": "spins opposed in none of the Mn1–Mn2 pairs at 6.07 Å, all at 6.30 Å and none at 6.50 Å", "energy_meV_per_magnetic_atom": -7.9}, {"order": "spins opposed in half of the Mn1–Mn2 pairs at 6.07 Å, half at 6.30 Å and half at 6.50 Å", "energy_meV_per_magnetic_atom": -7.7}, {"order": "spins opposed in all of the Mn1–Mn2 pairs at 6.07 Å, none at 6.30 Å and all at 6.50 Å", "energy_meV_per_magnetic_atom": -7.7}, {"order": "parallel spins", "energy_meV_per_magnetic_atom": 0}]}, "structure": {"cell": {"a": 22.345, "b": 22.747, "c": 13.416}, "sites": [["Ba", "8a", 0, 0, 0], ["Ba", "8a", 0, 0, 0.4985], ["Ba", "16b", 0.0009, 0.2479, 0.9989], ["Mn", "16b", 0.0732, 0.3743, 0.288], ["Mn", "16b", 0.1126, 0.3762, 0.7525], ["Sn", "16b", 0.0692, 0.1252, 0.2073], ["Sn", "16b", 0.1148, 0.1246, 0.7487], ["Se", "16b", 0.0301, 0.1236, 0.8723], ["Se", "16b", 0.033, 0.3756, 0.6219], ["Se", "16b", 0.0418, 0.3743, 0.1086], ["Se", "16b", 0.044, 0.1264, 0.3902], ["Se", "16b", 0.1234, 0.2108, 0.6283], ["Se", "16b", 0.1238, 0.0388, 0.1286], ["Se", "16b", 0.1244, 0.0401, 0.625], ["Se", "16b", 0.1243, 0.2105, 0.126]], "relaxed_in": "r²SCAN+rVV10", "starting_structure": "a measured one from the Crystallography Open Database"}, "ground_state": {"method": "r²SCAN+rVV10", "program": "dft", "energy_above_hull_meV_per_atom": 0}, "notes_on_the_results": {"notes": ["By their coarse meshes of k-points, the list's energies can be several meV off.", "Spins are parallel out to 6.07 Å, and opposed in all of the Mn1–Mn2 pairs at 6.30 Å and in all at 6.50 Å. With its spins parallel, the net moment is 5.00 μB per formula unit, which counts the spin outside the spheres too.", "This is the lowest state found from 46 collinear starts. The list's distances and energies, per Mn, are from rougher runs with fewer k-points, on the structure relaxed from parallel spins. With the full k-points, and relaxed only where that promised a gain, this state lies 8.1 meV per Mn below parallel spins. Relaxing this order promised next to no gain, so its structure is the one to which the parallel start relaxed. The list leaves out further states, from −7.5 up."]}}